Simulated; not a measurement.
{"formula": "Ca5In2As6", "space_group": "Pbam", "property": "band gap", "method": {"name": "HSE06, without phonons or spin–orbit coupling, but for the values that name the coupling", "program": "dft", "known_error": "In our tests on 27 semiconductors to which it gave under 1 eV, HSE06 missed the measured gap by 0.2 eV on average."}, "notes": ["HSE06's band edges were sought on its k-mesh, at points where the ground state's bands lie at or near their edges, and where its own levels pointed to a narrower gap. So a place that symmetry doesn't fix is usually taken from those bands, and is only rough.", "Coordinates of k are in the reciprocal axes of the conventional cell."], "structure": {"cell": {"a": 11.412, "b": 13.36, "c": 4.266}, "sites": [["Ca", "2a", 0, 0, 0], ["Ca", "4g", 0.0891, 0.2506, 0], ["Ca", "4g", 0.1789, 0.5122, 0], ["In", "4h", 0.1656, 0.7155, 0.5], ["As", "4g", 0.1614, 0.8287, 0], ["As", "4h", 0.0303, 0.41, 0.5], ["As", "4h", 0.1506, 0.0967, 0.5]], "relaxed_in": "r²SCAN+rVV10", "starting_structure": "a calculated one from the Alexandria database"}, "values": {"band_gap_eV": 0.93, "gap_type": "direct", "valence_top_at": "near k = (0, 0.44, 0)", "conduction_bottom_at": "near k = (0, 0.44, 0)", "least_direct_gap_eV": 0.93, "band_gap_with_spin_orbit_eV": 0.91}, "ground_state": {"method": "r²SCAN+rVV10", "program": "dft", "energy_above_hull_meV_per_atom": 0, "band_gap_eV": 0.59, "magnetic_order": "none"}, "notes_on_the_results": {"notes": ["The gap with spin–orbit coupling is HSE06's, less the 0.02 eV that the coupling takes from the gap in r²SCAN on this structure."]}, "run_times": {"this_property": ["HSE06 single point with band energies (26 atoms, 24 k-points, bands at 3 k-points): 50 s on 32 vCPUs (Intel Xeon).", "r²SCAN single point (26 atoms, 20 k-points): 21 s on 4 vCPUs (AMD EPYC).", "r²SCAN single point (26 atoms, 72 k-points): 18 s on 16 vCPUs (Intel Xeon).", "r²SCAN single point with band energies, 3 runs (26 atoms, 40 k-points): from 16 s (bands at 13 k-points) to 38 s (bands at 74 k-points) on 16 vCPUs (AMD EPYC), summing to 72 s.", "r²SCAN+SOC single point with band energies (26 atoms, 24 k-points, with a search for the band edges over many further k-points): 44 s on 16 vCPUs (AMD EPYC).", "Together these used 64 vCPU-minutes.", "Of these, the runs added for a study of the band edges with spin–orbit coupling (methods run: r²SCAN, r²SCAN+SOC) used 37 vCPU-minutes.", "A calculation may also rest on runs that weren't added for it."]}}